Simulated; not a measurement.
{"formula": "Cr2RhPt", "space_group": "I-4m2", "property": "magnetic ground state among collinear orders", "method": {"name": "r²SCAN", "program": "dft", "known_error": "On metals of V to Ni other than oxides and halides in our tests, it told rightly whether a magnet has a net moment or is an antiferromagnet in 82 of 96, made strong magnets' net moments 14% too large on average, and gave moments to 13 of 22 that have no magnetic order. Its competing phases and elements may have used any of our builds. Put on one zero, their energies agreed within 0.13 meV per atom in nine of ten, but about one magnetic run in fifty ended in another state."}, "notes": ["The moments are spins alone, and a site's is that within a sphere whose radius is about 0.4 of its atom's shortest bond.", "A label such as Cr1 counts that element's sites, in the structure's order.", "The values with spin–orbit coupling rest on a further run, with no atom moved and the spins started along c. All the others leave it out.", "r²SCAN puts the magnetic metals Cr, Fe and Co too low in energy beside many of their compounds, so one that has been made can seem unstable, most of all where that element is among its competing phases.", "Plain r²SCAN's moments in the antiferromagnetic metals that we tested were about right where the measured ones are large, but 1 to 2 μB too high where those are about 2 μB or less. Plain r²SCAN also gives moments, small or large, to many metals that have no magnetic order.", "r²SCAN's large moments on Cr made several metals' volumes over 5% too large in our tests."], "caution": "Some of these results are doubtful; see the notes after them.", "values": {"magnetic_order": "antiferromagnetic", "kind_of_order_is_decided_in_this_method": true, "net_moment_μB_per_formula_unit": 0.0, "site_moments_μB": {"Cr1": [2.92, -2.92], "Cr2": [2.91, -2.91], "Rh": [0.12, -0.12]}, "with_spin_orbit": {"sizes_of_spin_moments_μB": {"Cr": 2.91}}, "without_it_on_the_same_k_points": {"sizes_of_spin_moments_μB": {"Cr": 2.92}}, "list_of_orders": [{"order": "the ground state's order (spins opposed in half of the Cr1–Cr2 pairs at 2.76 Å, none of the Cr1–Cr1 pairs at 3.76 Å and none of the Cr2–Cr2 pairs at 3.76 Å)", "energy_meV_per_magnetic_atom": -259}, {"order": "spins opposed in half of the Cr1–Cr2 pairs at 2.76 Å, none of the Cr1–Cr1 pairs at 3.76 Å and all of the Cr2–Cr2 pairs at 3.76 Å", "energy_meV_per_magnetic_atom": -251}, {"order": "spins opposed in half of the Cr1–Cr2 pairs at 2.76 Å, all of the Cr1–Cr1 pairs at 3.76 Å and none of the Cr2–Cr2 pairs at 3.76 Å", "energy_meV_per_magnetic_atom": -249}, {"order": "spins opposed in all of the Cr1–Cr2 pairs at 2.76 Å, none of the Cr1–Cr1 pairs at 3.76 Å and none of the Cr2–Cr2 pairs at 3.76 Å", "energy_meV_per_magnetic_atom": -214}, {"order": "parallel spins", "energy_meV_per_magnetic_atom": 0}]}, "structure": {"cell": {"a": 3.762, "c": 7.939}, "sites": [["Cr", "2a", 0, 0, 0], ["Cr", "2c", 0, 0.5, 0.25], ["Rh", "2b", 0, 0, 0.5], ["Pt", "2d", 0, 0.5, 0.75]], "relaxed_in": "r²SCAN", "starting_structure": "a calculated one from the Alexandria database"}, "ground_state": {"method": "r²SCAN", "program": "dft", "energy_above_hull_meV_per_atom": 112}, "notes_on_the_results": {"notes": ["By their coarse meshes of k-points, the list's energies can be several meV off.", "Spins are opposed in half of the Cr1–Cr2 pairs at 2.73 Å and in none of the Cr1–Cr1 pairs at 3.76 Å. The spins form alternating (100) layers, 1.9 Å apart.", "This is the lowest state found from 12 collinear starts. The list's distances and energies, per Cr, are from rougher runs with fewer k-points, on the structure relaxed from parallel spins. With the two compared states relaxed and with the full k-points, this state lies 276 meV per Cr below parallel spins. The list leaves out further states, from −238 up.", "By our own fit to the orders' energies, the couplings compete. So a non-collinear order, which this search leaves out, may be lower.", "In its magnetic order, a distortion strains the crystal by up to 1.0% and shifts atoms by up to 0.05 Å, which is averaged out in the structure that is given."]}}